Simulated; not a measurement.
{"fragment": "CHCCHCHCHC", "formula": "C6H4", "face": "IrSi(011)", "about": "Part of a network of reactions for the thermal atomic layer deposition of IrSi on itself. The slab was cut from the crystal at rev-vdW-DF2's lattice (a = 5.556, b = 3.295, c = 6.265 Å), and is 7.4 Å thick, with its lowest 50% of atoms held and Si outermost. In rev-vdW-DF2 it had the lowest surface energy, by only 1 to 3%, of 38 endings of 9 low-index faces that aren't polar, each in its smallest cell, at chemical potentials midway between those of the film's equilibria with its two neighbouring solids. In rev-vdW-DF2's tests of this slab with Cl, CO and an adatom, a finer k-mesh than the energies' moved an energy of adsorption by up to 0.03 eV (1.6%), and more held layers by 0.07 eV (4.1%), where the percentages are of those energies' mean size.", "method": "Plane-wave PAW DFT. rev-vdW-DF2 made the structures and vibrations, from starts that learned potentials proposed, and r²SCAN+rVV10, optB88-vdW and RPBE are single points on those structures. optB88-vdW is close kin to rev-vdW-DF2, so their agreement shows little, and RPBE has no dispersion, so it binds large fragments too weakly. A star marks what is adsorbed. Each fragment is alone in its cell on a clean face, where a film that grows is crowded and rough. Energies are electronic, with no zero-point energy unless they say so. The slab is Ir48Si48, with its lowest 48 atoms held, in a cell of 1.57 nm² by 25 Å, with a dipole correction. Its k-mesh is 2×2 shifted for structures and 2×2 shifted for energies, which are extrapolated from a Gaussian smearing of 0.2 eV. Each energy had a search for lower electronic states. rev-vdW-DF2's also tested for a magnet, and the other methods have spin only where it found one. Free molecules and solids were relaxed in rev-vdW-DF2 too, in cells and meshes of their own, and each method has one cutoff for them and the slab. Atoms count as bonded within 1.22 times the sum of their covalent radii plus 0.1 Å, and hollows of different stacking aren't told apart. Wavenumbers are with the slab held still, so by the reduced mass the stretch of a bond to one of its atoms is too low, by up to about half where that atom is much the lighter.", "search": "The learned potential PET-MAD relaxed 112 starts, which were made by docking it at random sites. It then tried 96 changes to the lowest. Another learned potential relaxed 144 more starts. DFT relaxed 5 of the proposed structures.", "known_errors": ["Against 9 binding energies of H, O and small molecules on Ru, Rh and Ir, derived from measurements, the mean absolute error was 0.33 eV (29% of the mean size) in rev-vdW-DF2, 0.49 (43%) in r²SCAN+rVV10, 0.33 (29%) in optB88-vdW and 0.29 (25%) in RPBE. In rev-vdW-DF2, all of them were too strong. RPBE's error is mostly that of NH₃ and two alkanes, which it binds too weakly or not at all. In rev-vdW-DF2, 7 differences between them of over 0.2 eV (0.61 on average) were 25% off, and 100% had the right sign. So rev-vdW-DF2 missed our pass mark (0.2 eV and 25%, with differences under 50% off and 85% right in sign). Trends between faces are barely tested. No measured case had a halogen, a precursor or a large ligand, or was on Mo or a compound.", "A random 75 early fragments were searched again, about three times as hard and from another seed. In rev-vdW-DF2 that found a state over 0.1 eV lower (3% of a mean formation energy) in 6 of them, by at most 0.8 eV. The larger ones among them had had about 50 to 65 starts on PET-MAD, where later ones have 112."], "first_starts_that_became_something_else_on_PET-MAD": {"cyclo[C(CH)CCHCHCH]*": 3, "cyclo[CCHCCHCHCH]*": 3, "cyclo[C(CH)CH(CHC)CH]*": 1, "cyclo[C(CH)CHCCHCH]*": 1, "others": 4}, "formation_energy_eV": {"reaction": "6 CH4(g) → CHCCHCHCHC* + 10 H2(g)", "rev-vdW-DF2": 7.74, "r²SCAN+rVV10": 8.36, "optB88-vdW": 7.8, "RPBE": 9.42, "range": "1.68 eV, 20% of their mean size (0.62 eV without RPBE)", "signs": "agree"}, "in_rev-vdW-DF2": {"bonded": "C to 1 Ir and 1 Si (×3)", "bonds_to_the_slab_Å": {"C1–Si(s)": [1.8], "C1–Ir(s)": [2.1], "C8–Si(s)": [1.94], "C8–Ir(s)": [2.49], "C9–Si(s)": [1.86], "C9–Ir(s)": [2.23]}, "own_bonds_Å": {"C1–C2": 1.36, "C2–C4": 1.42, "C4–C6": 1.37, "C6–C8": 1.43, "C8–C9": 1.44}, "bader_charge_e": -2.18, "bader_charges_e": {"C1": -0.91, "C2": 0.01, "C4": -0.0, "C6": -0.0, "C8": -0.6, "C9": -0.79}, "work_function_eV": {"clean": 4.95, "with_it": 4.69}, "d_band_centre_of_the_bonded_atoms_when_clean_eV": -2.11, "largest_move_of_a_slab_atom_Å": 0.29, "wavenumbers_cm-1": "69 151 232 277 333 346 382 422 439 500 613 702 726 822 843 874 934 988 1106 1147 1234 1266 1288 1416 1490 1559 2992 2998 3019 3048", "poses_and_their_eV_above_it_on_the_structures_mesh": [["C to 1 Ir and 1 Si (×3)", 0.0], ["C to 2 Ir and 1 Si; C to 1 Si; C to 1 Ir and 1 Si", 0.01], ["C to 2 Ir and 1 Si; C to 1 Ir; C to 1 Ir and 1 Si (×2)", 0.06], ["C to 2 Ir and 1 Si; C to 1 Si; C to 1 Ir and 1 Si", 0.07], ["C to 2 Ir and 1 Si; C to 1 Ir and 1 Si (×2)", 0.29]], "structure_Å": "C1 0.00 0.00 1.17; C2 0.03 0.30 2.50; H3 -0.29 -0.50 3.18; C4 0.28 1.55 3.12; H5 -0.19 1.69 4.10; C6 1.04 2.60 2.66; H7 0.98 3.52 3.26; C8 1.97 2.66 1.58; C9 2.40 3.99 1.23; H10 1.86 4.81 1.74; Ir(s) 0.17 0.88 -0.72; Si(s) -0.16 -1.47 0.14; Ir(s) 1.63 3.41 -0.77; Si(s) 2.51 1.35 0.26; Si(s) 3.78 4.50 0.09"}, "run_times": ["a search for a fragment's poses with the learned potential PET-MAD (106 atoms): 610 s on 16 vCPUs (AMD EPYC).", "relaxations with a learned potential, and not DFT (106 atoms): 26 s on one shared H100.", "rev-vdW-DF2 relaxation of a slab, 6 runs (96 to 106 atoms): 55 to 268 s each on 16 vCPUs (AMD EPYC, Intel Xeon).", "rev-vdW-DF2 single point on a slab, with a search for lower electronic states, 4 runs (96 to 106 atoms): 29 to 1,099 s each on 16 vCPUs (AMD EPYC, Intel Xeon).", "r²SCAN+rVV10 single point on a slab, with a search for lower electronic states, 2 runs (96 to 106 atoms): 116 to 149 s each on 16 vCPUs (AMD EPYC).", "optB88-vdW single point on a slab, with a search for lower electronic states, 2 runs (96 to 106 atoms): 31 to 152 s each on 16 vCPUs (AMD EPYC, Intel Xeon).", "RPBE single point on a slab, with a search for lower electronic states, 2 runs (96 to 106 atoms): 21 to 44 s each on 16 vCPUs (AMD EPYC, Intel Xeon).", "rev-vdW-DF2 force constants of an adsorbate by finite differences in the DFT code, 2 runs (106 atoms): 585 to 640 s each on 16 vCPUs (AMD EPYC)."]}